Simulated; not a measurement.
{"formula": "C2H7AgN6O", "space_group": "P2_1/c", "property": "band gap", "method": {"name": "HSE06, without phonons or spin–orbit coupling, but for the values that name the coupling", "program": "dft", "known_error": "In our tests on crystals other than halides to which it gave 4 to 6 eV, HSE06 missed 14 measured band gaps by 0.4 eV on average, nearly always too narrow, and 28 edges of absorption by as much, either way."}, "structure": {"cell": {"a": 6.242, "b": 15.451, "c": 6.458, "beta": 104.98}, "sites": [["Ag", "4e", 0.0548, 0.2423, 0.1246], ["C", "4e", 0.4002, 0.0915, 0.8222], ["C", "4e", 0.4327, 0.7368, 0.6157], ["O", "4e", 0.0951, 0.0095, 0.3067], ["N", "4e", 0.2038, 0.6168, 0.505], ["N", "4e", 0.2618, 0.7087, 0.0422], ["N", "4e", 0.3463, 0.6283, 0.0768], ["N", "4e", 0.3812, 0.217, 0.3065], ["N", "4e", 0.4132, 0.65, 0.6118], ["N", "4e", 0.4443, 0.1329, 0.334], ["H", "4e", 0.1515, 0.5296, 0.9267], ["H", "4e", 0.1565, 0.5722, 0.6026], ["H", "4e", 0.2159, 0.0509, 0.3159], ["H", "4e", 0.2113, 0.5866, 0.3666], ["H", "4e", 0.2699, 0.1214, 0.6964], ["H", "4e", 0.3309, 0.074, 0.956], ["H", "4e", 0.4563, 0.0333, 0.7561]], "relaxed_in": "r²SCAN+rVV10", "starting_structure": "a measured one from the Crystallography Open Database"}, "values": {"band_gap_eV": 4.52, "gap_type": "direct", "valence_top_at": "Γ", "conduction_bottom_at": "Γ", "least_direct_gap_eV": 4.52, "band_gap_with_spin_orbit_eV": 4.5}, "ground_state": {"method": "r²SCAN+rVV10", "program": "dft", "energy_above_hull_meV_per_atom": 274, "band_gap_eV": 3.31, "magnetic_order": "none"}, "notes_on_the_results": {"notes": ["The gap with spin–orbit coupling is HSE06's, less the 0.02 eV that the coupling takes from the gap in r²SCAN on this structure.", "The remaining notes are on the crystal's structure and ground state.", "Its volume ends 7% smaller than in the measured structure from which it began. The calculation leaves out thermal and zero-point expansion."]}, "run_times": {"this_property": ["HSE06 single point with band energies (68 atoms, 10 k-points, bands at 6 k-points): 40 s on 16 vCPUs (AMD EPYC).", "r²SCAN single point, 2 runs (68 atoms): 9 s (18 k-points) and 23 s (64 k-points) on 16 vCPUs (AMD EPYC).", "r²SCAN single point with band energies, 2 runs (68 atoms, 18 k-points): 7 s (bands at 5 k-points) and 23 s (bands at 54 k-points) on 16 vCPUs (AMD EPYC).", "r²SCAN+SOC single point with band energies (68 atoms, 18 k-points, with a search for the band edges over many further k-points): 38 s on 16 vCPUs (AMD EPYC).", "Together these used 37 vCPU-minutes.", "Of these, the runs added for a study of the band edges with spin–orbit coupling (methods run: r²SCAN, r²SCAN+SOC) used 27 vCPU-minutes.", "A calculation may also rest on runs that weren't added for it."]}}